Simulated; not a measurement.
{"formula": "C5H4CoNO3P", "space_group": "P2_1/c", "property": "Bader charges", "method": {"name": "r²SCAN+rVV10, with Bader's analysis of the density", "program": "our DFT code", "known_error": "In our tests on over 100 crystals, our DFT code's and VASP's mean charges of an element differed by 0.01 e in the median, and by about 0.3 e at most, in perchlorates, where our DFT code's match a calculation with all the electrons."}, "notes": ["Sites are numbered by element in the order of the structure's list, and are given only where an element's atoms differ by 0.05 e or more.", "A Bader charge is not an oxidation state: in a salt it's usually smaller, and in an alloy it also counts how the atoms share the space.", "Our own script averages the atoms' charges, and gives any maximum of the density on a bond between two like atoms of a non-metal or metalloid to those atoms.", "The remaining notes are on the crystal's structure and ground state.", "Without a U, the gap in r²SCAN+rVV10 of a compound with moments on an open d shell can be several times too narrow.", "r²SCAN+rVV10 can choose the wrong magnetic order, or give one to a crystal that really has none."], "caution": "The crystal's structure or ground state is in some doubt; see the notes after the results.", "values": {"mean_charges_e": {"N": -1.36, "H": 0.11, "Co": 1.38, "C": 0.07, "P": 3.71, "O": -1.51}, "charges_of_unlike_sites_e": {"H1": 0.08, "H2": 0.14, "H3": 0.11, "H4": 0.1, "C1": -0.01, "C2": 0.51, "C3": -0.03, "C4": -0.62, "C5": 0.52}, "mean_basin_volumes_Å3": {"N": 13.4, "H": 5.8, "Co": 11.7, "C": 10.5, "P": 3.3, "O": 17.3}}, "structure": {"cell": {"a": 5.095, "b": 14.837, "c": 9.504, "beta": 118.65}, "sites": [["N", "4e", 0.2211, 0.1019, 0.1509], ["H", "4e", 0.0263, 0.5533, 0.0895], ["H", "4e", -0.0025, 0.1769, 0.2441], ["H", "4e", 0.1684, 0.6, 0.8928], ["H", "4e", 0.434, 0.0174, 0.0675], ["Co", "4e", 0.2125, 0.2031, 0.0084], ["C", "4e", 0.0763, 0.041, 0.3357], ["C", "4e", 0.0932, 0.1115, 0.2448], ["C", "4e", 0.1885, 0.5428, 0.8272], ["C", "4e", 0.3218, 0.5534, 0.7294], ["C", "4e", 0.3342, 0.0212, 0.1451], ["P", "4e", 0.4553, 0.6626, 0.7066], ["O", "4e", 0.1935, 0.7277, 0.6586], ["O", "4e", 0.2854, 0.1875, 0.6299], ["O", "4e", 0.4523, 0.1504, 0.9229]], "relaxed_in": "r²SCAN+rVV10", "starting_structure": "a measured one from the Crystallography Open Database"}, "ground_state": {"method": "r²SCAN+rVV10", "program": "our DFT code", "energy_above_hull_meV_per_atom": 198, "magnetic_order": "ferrimagnetic", "kind_of_order_is_decided_in_this_method": false}, "notes_on_the_results": {"notes": ["The remaining notes are on the crystal's structure and ground state.", "The magnetic order is undecided, since the lowest states are too close to rank with confidence.", "The gap depends on the order: in r²SCAN+rVV10 and on the same k-points, another state, with opposed spins and no net moment, has a gap that is 0.19 eV wider."]}, "run_times": {"this_property": ["Our DFT code, r²SCAN+rVV10 single point with Bader charges (60 atoms, 80 k-points, spin-polarised): 5.6 min on 16 vCPUs (AMD EPYC)."]}}